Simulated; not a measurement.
{"property": "adsorption energy", "adsorbate": "Cl2", "adsorbate_name": "chlorine", "adsorbate_formula": "Cl2", "surface": "bare α-Al₂O₃(0001)", "series": ["Adsorption of the halogens on bare α-Al₂O₃(0001), changing the halogen", "Adsorption of chlorinating gases on bare α-Al₂O₃(0001), changing the gas", "Adsorption of Cl2 on bare oxides, changing the oxide", "Adsorption of Cl2 on α-Al₂O₃(0001), changing how the surface is ended"], "definition": "The energy of the slab with one adsorbate, less those of the relaxed clean slab and the free adsorbate, so that a negative one means binding. It has no zero-point, thermal or spin–orbit term.", "method": "Plane-wave PAW DFT, with a dipole correction and Gaussian smearing of 0.01 eV, extrapolated to none. r²SCAN+rVV10 relaxed the slabs at a cutoff of 570 eV with the Γ point. rev-vdW-DF2, RPBE-D3, HSE06-D3 and ωB97M-V are self-consistent single points on those structures, at 510 eV (570 for ωB97M-V). D3 is the dftd3 library's, with zero damping for RPBE and Becke–Johnson damping for HSE06. The free adsorbate is in a box, at Γ. The DFT code's cutoffs are the middle of a smooth edge, and its single points have its search for lower electronic states. The slab's runs have no spin, and that with the adsorbate was tested for a magnetic state.", "slab": "The slab was cut from the bulk crystal, with 4 Al–O₃–Al layers, of which the lowest is held. Its back is bare and relaxed. Its cell has 56 Al and 84 O, and one adsorbate on one side, which is 0.73 per nm².", "search": "The learned potential PET-MAD with D3 proposed poses from 80 starts and 24 further moves, and a second search proposed other sites for a product. DFT took a few steps in 8 trials, and went on to relax 6. The search was for the whole molecule, and didn't look for its reactions, whose products may lie much lower. Starts were put in contact, so a barrier may lie between the gas and a structure here.", "known_errors": "Against 25 measured energies of small molecules on bare MgO, TiO₂ and ZnO, r²SCAN+rVV10 passed our check. It missed them by 0.12 eV on average (20% of their mean), always binding too strongly, and changes between like cases by 0.08 eV (23%). The other methods' errors in the energies were 9% in rev-vdW-DF2, 17% in RPBE-D3, 24% in HSE06-D3 and 19% in ωB97M-V. None of those adsorbates had Cl, so this case counts as unchecked. In 76 adsorptions of molecules on silicon and, less often, its oxide and nitride, mostly weak ones, the mean differences from our values corrected to CCSD(T) were 8% (0.05 eV) for r²SCAN+rVV10, 10% for rev-vdW-DF2, 12% for ωB97M-V, 15% for RPBE-D3 and 17% for HSE06-D3. In 70 random cases, two searches that were at least as thorough as this one differed by over 0.05 eV in five (by up to 1.2 eV, or about 50%), and in a sixth only one of them found a minimum with the molecule whole. So a lower structure is missed in a few per cent or more. In 25 cases, 1.3 to 2 times the area moved the energy by 0.02 eV on average (1%), and 0.19 at most. In 27 cases on nine crystalline faces, a slab half as thick again moved it by 0.01 eV on average (1%) and 0.08 at most, but on rutile TiO₂(110) the thickness moved it by up to 0.3 eV (12%).", "adsorption_energy_eV": {"r²SCAN+rVV10": -0.67, "rev-vdW-DF2": -0.64, "RPBE-D3": -0.59, "HSE06-D3": -0.56, "ωB97M-V": -0.37}, "agreement": "The 5 functionals agree on the sign. They span 0.30 eV, or 45% of r²SCAN+rVV10's value.", "lower_product_from_another_start": {"about": "So in r²SCAN+rVV10 the whole adsorbate is at best metastable. The barrier to this wasn't calculated and may be high, and other products may lie lower.", "binding": "It is split into Cl (bonded to the surface's O) and Cl (bonded to the surface's Al). Within the adsorbate 1 Cl–Cl bond opened. Within the slab 3 Al–O bonds formed.", "energy_from_the_same_zero_eV": {"r²SCAN+rVV10": -0.97, "rev-vdW-DF2": -0.79, "RPBE-D3": -0.81, "HSE06-D3": -0.98, "ωB97M-V": -0.92}}, "log10_of_the_desorption_rate_per_s": {"about": "Only an estimate, which takes the binding energy for the barrier. Its prefactor of 1e15 per second is assumed, and could be off by two or three powers of ten. Each 0.1 eV of error in the energy is about another, and r²SCAN+rVV10 mostly binds too strongly, so the true rate is probably higher, and may lie outside the range. A reaction may come first.", "150 °C": {"r²SCAN+rVV10": 7, "range_over_the_functionals": [7, 11]}, "300 °C": {"r²SCAN+rVV10": 9, "range_over_the_functionals": [9, 12]}}, "in_r²SCAN+rVV10": {"geometry": {"about": "A bond here is a distance within 0.4 Å of the sum of two covalent radii, or 0.3 Å with H.", "binding": "1 of its Cl is bonded to 1 Al of the surface.", "bonds_to_the_surface": {"adsorbate Cl to surface Al (which had bonds to 3 O)": {"ang": [2.36], "bond_index_ICOBI": [0.42]}}, "height_of_its_lowest_Cl_over_the_outermost_Al_and_O_ang": 2.3, "its_most_changed_bonds_free_and_adsorbed_ang": {"Cl–Cl": [[1.99, 2.069]]}, "largest_move_in_the_slab_but_for_H_ang": {"Al": 0.21}, "shortest_distance_to_its_periodic_images_ang": 11.86}, "parts_of_the_energy_eV": {"straining_the_slab": 0.14, "straining_the_adsorbate": 0.05, "joining_the_two_in_those_shapes": -0.86}, "rVV10's_term_within_the_whole_eV": -0.16, "bader_charges_e": {"net_on_the_adsorbate's_atoms": -0.17, "at_its_closest_bonds_before_and_after": {"adsorbate Cl": [0.0, -0.08], "surface Al (which had bonds to 3 O)": [2.55, 2.56]}}, "dipole_of_the_free_adsorbate_debye": 0.0, "shift_of_the_vacuum_level_on_adsorption_eV": 0.01, "vibrations": {"about": "Harmonic and unscaled. The slab is fixed but for atoms bonded to the adsorbate (unless 6.5 or more times as heavy as their partner), so some modes are partly the slab's. The zero-point change is with all of it fixed. The adsorbed list has only modes with over 12% of their kinetic energy on the adsorbate, so it may lack the Al–Cl stretching against the surface, in which mostly the slab's lighter atom moves. Modes against the surface are rough, and those under 100 cm⁻¹ aren't listed.", "free_per_cm": [554], "adsorbed_per_cm": [428, 309, 206, 127, 112], "change_of_zero_point_energy_on_adsorption_eV": 0.02}, "structure": {"about": "In Å, from the slab's nearest atom, with z along the outward normal.", "cell_ang": [[12.576, 0.0, 0.0], [-6.288, 10.891, 0.0], [0.0, 0.0, 24.0]], "adsorbate": ["Cl 1.15 -0.52 1.99", "Cl 0.28 -0.23 3.85"], "nearest_atoms_of_the_slab": ["Al 0.00 0.00 0.00", "O 1.58 -0.59 -0.38", "O -1.26 -1.07 -0.36", "O 0.65 -3.01 -0.35", "O -0.25 1.64 -0.35", "O 2.32 2.03 -0.35", "Al 2.72 0.52 -1.24", "O 3.21 -2.63 -0.36", "Al 1.82 -2.10 -1.53", "O 4.23 0.09 -0.35"]}}, "orbital_levels_from_the_vacuum_eV": {"about": "A thin slab's edges differ from a thick crystal's, and may be those of either face. An empty level within 1.2 eV of the vacuum is left out.", "r²SCAN+rVV10": {"clean_slab_over_the_whole_zone": {"highest_filled": -6.63, "lowest_empty": -1.29}, "free_adsorbate": {"highest_filled": -7.58, "lowest_empty": -4.12}, "with_the_adsorbate_on_the_mesh": {"highest_filled": -6.66, "lowest_empty": -4.35, "shares_of_those_on_the_adsorbate": [0.0, 0.87]}}, "HSE06": {"clean_slab_over_the_whole_zone": {"highest_filled": -7.37}, "free_adsorbate": {"highest_filled": -8.32, "lowest_empty": -3.57}, "with_the_adsorbate_on_the_mesh": {"highest_filled": -7.31, "lowest_empty": -3.87, "shares_of_those_on_the_adsorbate": [0.0, 0.88]}}}, "runs_below": "They are those on the slab with its adsorbate, and any that ran out of memory. The references' had like inputs, and are left out with their warnings. The first steps were stopped after six on purpose, which the DFT code can call a failure.", "run_times": ["search for poses with the learned potential PET-MAD-S 1.6.0 and D3 (142 atoms): 911 s on 16 vCPUs (AMD EPYC).", "r²SCAN+rVV10 first steps from several poses in the DFT code, 3 runs (142 atoms): 71 to 536 s each on 8 vCPUs (AMD EPYC, Intel Xeon).", "r²SCAN+rVV10 relaxation, 5 runs (142 atoms): 40 to 227 s each on 8 vCPUs (AMD EPYC).", "relaxations with a learned potential, and not DFT (142 atoms): 18 s on one shared H100.", "r²SCAN+rVV10 forces at displaced structures, for vibrations, in the DFT code (142 atoms): 502 s on 8 vCPUs (AMD EPYC).", "r²SCAN+rVV10 single point, 2 runs (142 atoms): 117 to 291 s each on 8 vCPUs (AMD EPYC, Intel Xeon).", "rev-vdW-DF2 and RPBE single points, 2 runs (142 atoms): 43 to 59 s each on 8 vCPUs (AMD EPYC, Intel Xeon).", "HSE06 single point, 2 runs (142 atoms): 12 to 19 s each on one H200.", "ωB97M-V single point, 2 runs (142 atoms): 17 s each on one H200."]}